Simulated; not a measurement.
{"formula": "Cs6AlAs3", "space_group": "P2_1/m", "property": "spin–orbit splittings at the band edges", "method": {"name": "r²SCAN with spin–orbit coupling", "program": "dft", "known_error": "In our tests on 11 semiconductors with no atom heavier than tellurium, r²SCAN's split-off energies were typically 5% under the measured ones (in Carrier and Wei, arXiv:cond-mat/0403409), while its gaps are usually too narrow, and its spin splittings have had only one test against measurement (Sakano et al., arXiv:1205.3005)."}, "notes": ["The bands, and so the gap, were made self-consistent with spin–orbit coupling, with no atom moved.", "The crystal has an inversion, which with time reversal keeps every level twofold, so no band's spins are split.", "Coordinates of k are in the reciprocal axes of the conventional cell.", "The remaining notes are on the crystal's structure and ground state.", "The gap in r²SCAN+rVV10 is typically 20 to 30% too narrow, by our tests."], "structure": {"cell": {"a": 10.245, "b": 6.253, "c": 11.94, "beta": 101.23}, "sites": [["Cs", "2e", 0.042, 0.25, 0.077], ["Cs", "2e", 0.0549, 0.25, 0.4491], ["Cs", "2e", 0.3696, 0.25, 0.983], ["Cs", "2e", 0.3864, 0.25, 0.3238], ["Cs", "2e", 0.4009, 0.25, 0.6356], ["Cs", "2e", 0.7476, 0.25, 0.2183], ["Al", "2e", 0.8272, 0.25, 0.7222], ["As", "2e", 0.0682, 0.25, 0.7677], ["As", "2e", 0.695, 0.25, 0.8743], ["As", "2e", 0.7144, 0.25, 0.5235]], "relaxed_in": "r²SCAN+rVV10", "starting_structure": "a guess, made by putting other elements into another crystal's structure, and relaxing or resizing it with learned potentials"}, "values": {"r²SCAN_gap_without_the_coupling_eV": 1.19, "r²SCAN_gap_with_the_coupling_eV": 1.19, "valence_top_at": "zone-boundary point k = (0.5, 0, 0)", "conduction_bottom_at": "Γ", "valence_spin_splitting_meV": 0, "valence_spin_splitting_coefficient_α_eV_Å": 0, "conduction_spin_splitting_meV": 0, "conduction_spin_splitting_coefficient_α_eV_Å": 0}, "ground_state": {"method": "r²SCAN+rVV10", "program": "dft", "energy_above_hull_meV_per_atom": 0, "magnetic_order": "none"}, "notes_on_the_results": {"notes": ["Without the coupling, neither edge is a threefold level that lies clear of the other bands, so no split-off energy is given."]}, "run_times": {"this_property": ["r²SCAN single point (20 atoms, 18 k-points): 28 s on 4 vCPUs (Intel Xeon).", "r²SCAN single point (20 atoms, 54 k-points): 17 s on 16 vCPUs (Intel Xeon).", "r²SCAN single point with band energies, 2 runs (20 atoms, 18 k-points): 14 s (bands at 21 k-points) and 32 s (bands at 47 k-points) on 16 vCPUs (Intel Xeon).", "r²SCAN+SOC single point with band energies (20 atoms, 18 k-points, with a search for the band edges over many further k-points): 41 s on 16 vCPUs (Intel Xeon).", "Together these used 30 vCPU-minutes."]}}